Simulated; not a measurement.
{"formula": "Y3ScO6", "space_group": "R-3", "property": "point defect", "of": {"defect": "F on O's site", "site": ["O", "18f", 0.0274, 0.2092, 0.4033]}, "method": {"name": "r²SCAN supercell at one k-point, searched from several starting structures in PBEsol, relaxed in VASP, given its energies by single points in our DFT code, corrected for its size, and set against HSE06's band edges, with VASP's changes of energy in a larger supercell of 180 atoms", "program": "VASP 6.6.1 for the supercells' structures, with our DFT code for their energies, our DFT code for the band edges and the permittivity, and pydefect 0.10.1 for the correction", "known_error": "Twenty donors' levels were 0.15 eV from measured ones on average, but the seven deeper than 0.1 eV were 0.4 off and the worst 1.4; formation energies were 0.5 eV off for Schottky and Frenkel pairs, nearly all in halides, and a like calculation of neutral oxygen vacancies was 0.8 eV off; those tests had no larger supercell. All those tests but the oxygen vacancies' had VASP's energies for the supercells, and not our DFT code's. The cells weren't relaxed again in our DFT code, which would usually change the energies only slightly. A capture's relaxation and emission peak are more sensitive to that."}, "notes": ["The remaining notes are on the crystal's structure and ground state.", "The gap in r²SCAN is typically 20 to 30% too narrow, by our tests."], "caution": "Some of these results are doubtful; see the notes after them.", "structure": {"cell": {"a": 9.444, "c": 10.956}, "sites": [["Y", "18f", 0.0412, 0.267, 0.2058], ["Sc", "3a", 0, 0, 0], ["Sc", "3b", 0, 0, 0.5], ["O", "18f", 0.0278, 0.1856, 0.8797], ["O", "18f", 0.0274, 0.2092, 0.4033]], "relaxed_in": "r²SCAN", "starting_structure": "a calculated one from the Materials Cloud three-dimensional crystals database, as copied in the data set Massive Atomic Diversity"}, "values": {"host_band_gap_eV": 6.22, "stable_charges": [1, 0, -1], "transition_levels": [{"charges": "+1/0", "above_valence_band_eV": 5.16, "below_conduction_band_eV": 1.06, "kind": "electron localised at the defect"}, {"charges": "0/-1", "above_valence_band_eV": null, "below_conduction_band_eV": null}], "formation_energy_with_fermi_level_at_valence_band_top_eV": {"+1": -4.31, "0": 0.85, "-1": 6.89}, "formation_energy_with_fermi_level_in_mid_gap_eV": -1.2, "growth_for_these_energies": {"favours_the_defect": "most", "chemical_potentials_from_elements_at_0_K_eV": {"F": -6.15, "O": -6.43}, "in_equilibrium_with": ["elemental Sc", "solid YOF from the Materials Project"]}, "unpaired_electrons": {"+1": 0, "0": 1, "-1": 0}, "capture_of_a_carrier": {"charge_before": 0, "captures": "hole", "zero_phonon_line_eV": 5.16, "relaxation_energy_eV": 1.2, "mean_phonon_energy_meV": 54, "huang_rhys_factor": 22.2, "classical_barrier_to_nonradiative_capture_eV": 3.26, "emission_peak_if_radiative_eV": 3.96, "emission_width_at_300_K_eV": 0.68}}, "ground_state": {"method": "r²SCAN", "program": "our DFT code", "energy_above_hull_meV_per_atom": 0, "magnetic_order": "none"}, "notes_on_the_results": {"notes": ["Charges from +1 to −1 were calculated, in a supercell of 80 atoms whose images lie 11.0 Å apart. There, at one mean-value k-point, away from Γ, VASP relaxed 40 defect structures with PBEsol, and then, with r²SCAN, the best at each charge that the defect held. A relaxation stops, often at its first step in the second functional, once it is predicted to gain under 4 meV more in the first or 8 meV in the second, and that gain is counted. One that runs out of steps may have up to 50 meV left. The size correction (after Kumagai and Oba) uses a static permittivity of 12.2 to 13.6 by axis. Each of two sites of O had its own search through the charges. The numbers here are for the site O2, on which the defect costs least in r²SCAN, to within 0.05 eV, at a charge of 0.", "Aligned by the mean electrostatic potential, HSE06's valence-band top lies 0.74 eV below r²SCAN's, and its conduction-band bottom 0.29 eV above r²SCAN's, whose gap is 5.19 eV with the supercell's settings. Unless it is said below, a deep level stays put while those edges move, so its depth changes by that edge's shift.", "The formation energies and levels are from single points in our DFT code with r²SCAN, at the same k-point, on the structures that VASP relaxed: the perfect cell's and the defect's at charges of +1, 0 and −1, and also as the trapped electron distorts it. The elements' energies are our DFT code's too, as the chemical potentials are. The structures, the spins, the orbitals that decide which states count, the changes in the larger supercell and the relaxation that follows a capture are VASP's. So are r²SCAN's own gap and band edges above, and the energy by which the perfect crystal traps a carrier, which therefore compares only roughly with the energies here. Any other structure's energy is VASP's, plus the two codes' difference at the nearest of those charges.", "With r²SCAN, VASP also relaxed the states that are stable or nearly so in a larger supercell, of 180 atoms whose images lie 14.5 Å apart, and corrected them likewise. That changed their energies by −0.02 eV at +1, −0.02 eV at 0 with the electron trapped and +0.12 eV at −1. The results include those changes, while the structures, the relaxation that follows a capture and any other state's energy are the first cell's. Counting from the valence-band top, the first cell alone gave (+1/0) at 5.15 eV; (0/−1) unsettled at 5.91 eV.", "At the level (+1/0) the electron is localised on a single Sc (one with 1 F and 5 O neighbours). Its energy is taken from the orbital that it fills, in the distorted cell with that orbital empty, since r²SCAN would spread it out, and moves with the conduction-band bottom from r²SCAN to HSE06. The level (0/−1) isn't settled, since if the localised electron comes out too deep, it comes out too near the conduction band. The crossing (+1/−1) doesn't depend on that, and lies 5.60 eV above the valence-band top.", "At a charge of +1, it has 1 Sc at 2.31 Å, 3 Y at 2.32 to 2.48 Å and 1 O at 2.80 Å, where O had 1 Sc at 2.14 Å, 3 Y at 2.22 to 2.33 Å and 1 O at 2.82 Å. At a charge of −1, it has 3 Y at 2.28 to 2.44 Å, 1 Sc at 2.55 Å and 1 O at 2.77 Å, where O had 1 Sc at 2.14 Å, 3 Y at 2.22 to 2.33 Å and 1 O at 2.82 Å. At a charge of 0 the defect has the localised electron. 63% of its orbital is on one Sc, with 6% on one Y nearby. The Sc's 5 bonds to O, of 2.02 to 2.13 Å, lengthen by between 0.00 and 0.14 Å, and its bond to F, of 2.31 Å, lengthens by 0.13 Å.", "At a charge of 0 the defect can capture a hole from the valence-band top, which frees 5.16 eV. The atoms then move, by 2.5 amu^½ Å in mass-weighted distance, and give 1.20 eV to phonons, so the emission peaks at 3.96 eV. Of that relaxation, 0.32 eV is the correction for the cell's size, mostly for the ions' polarisation beyond it. The motion and its forces are only those within the cell. By the forces that set off that motion, the phonons' mean energy is 54 meV, and so the Huang–Rhys factor is 22. That makes the band 0.60 eV wide at half its height in the cold, and 0.68 eV at 300 K. The two states' parabolas cross 3.3 eV up, which is the classical barrier to capture without light. Any error in HSE06's gap passes into these energies. Stiff modes rule the phonons' mean energy, so the Huang–Rhys factor is a lower bound. The hole is taken from its band's edge, though by this method it first traps itself in this crystal, by 0.48 eV, which would lower the zero-phonon line by as much. In our tests in GaN, this method's emission peaks were 0.15 to 0.9 eV too low.", "The levels on the other site are only for information, and are from r²SCAN's energies in the first supercell, counted from HSE06's valence-band top. On O1 it costs 0.06 eV more in mid-gap, and has (+1/0) at 5.34 eV; (0/−1) unsettled at 5.82 eV; (−1/−2) at 5.90 eV; (−2/−3) at 5.99 eV.", "By this method an electron also traps itself in the perfect crystal, by 0.56 eV, so no more than the rest of its depth binds it to the defect.", "These numbers aren't settled, and are only for information. Counted from the valence-band top, the runs put the level (0/−1) at 6.05 eV.", "F₂ and O₂ are taken as no richer than at 1000 K and 1 bar, and all else is at 0 K. With the Fermi level less than 4.31 eV above the valence-band top its energy is below zero, so it would form until it had pushed the Fermi level back.", "The charge 0 may not be stable, since its electron moves with a band edge that may lie far beyond HSE06's. Only the nearest neighbours are listed, so longer bonds may be left out. An element's sites are numbered in the order in which the structure lists them. HSE06 often makes so wide a gap too narrow, by a few tenths of an eV or, in the widest, by over 2 eV, so levels may lie further from one edge or both than is given, and one just inside the true gap may be missed. The edges' error also passes into the formation energies of charged states, and of those with a shallow or localised carrier."]}, "run_times": {"this_property": ["Our DFT code, r²SCAN single point, 6 runs: from 10 s (20 atoms, 54 k-points) to 76 s (80 atoms, 1 k-point, spin-polarised) on 4 vCPUs (Intel Xeon), summing to 3.4 min.", "Our DFT code, HSE06 single point with band energies (20 atoms, 3×3×3 k-mesh, bands at 6 k-points): 87 s on 16 vCPUs (AMD EPYC).", "Our DFT code, r²SCAN single point with band energies, 2 runs (20 atoms, 81 k-points): 8 s (bands at 4 k-points) and 17 s (bands at 14 k-points) on 4 vCPUs.", "Our DFT code, r²SCAN DFPT Γ-point phonons, permittivity and Born charges with their ground state (20 atoms, 54 k-points, further k-points of its own for the field's response): 1.7 min on 16 vCPUs (Intel Xeon).", "pydefect, finite-size charge corrections, 58 runs: 2 to 4 s each on 4 vCPUs, summing to 2.2 min.", "Its runs, timed or not, include those on the perfect crystal, and any on an element, but not those behind its hull of competing phases."]}}